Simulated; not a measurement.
{"material": "amorphous Hf₈₃Ta₁₇ oxide", "family": "amorphous high-κ oxides", "design": {"base": "Hf", "second": "Ta", "second_percent": 17, "third": null, "third_percent": 0, "fourth": null, "fourth_percent": 0, "nitrogen": 0}, "nominal_atomic_percent": {"Hf": 26.9, "O": 67.59, "Ta": 5.51}, "method": "One cell of this glass, which learned potentials quenched from the melt and DFT then relaxed. One cell's values scatter about the glass's. Springs kept the hot anions from pairing. So fast a quench leaves more disorder than a real glass has, and the composition may really crystallise or unmix. VASP then calculated the cells in r²SCAN+rVV10 at one k-point, without spin. A cell counts as relaxed if no force is over 0.15 eV/Å. A learned potential proposes how the ions follow a strain or a field, and directions in which it slides are pinned. That can leave one cell's modulus a fifth too high. The moduli are Voigt's averages, an upper bound. Neighbours are counted within 1.32 times the cation's usual distance to its three nearest anions, and their means are over the cations. The mean bond length averages each kind of bond's median. The formation energy is from the elements' crystals and molecules, whose runs had their own cutoff and k-meshes, with no correction. The electrons' responses are plain r²SCAN's. The spectrum is of independent electrons on a finer mesh, with the empty bands raised by HSE06's shift. Tauc's line is fitted where α is 30,000 to 200,000 per cm, and no gap is given where it ends well below the cells' lowest transitions. The index is at 633 nm, from ε∞ in a finite field, with that spectrum's dispersion.", "check_against_measurements": {"summary": "Against measurements on dense films and bulk glasses of oxides and oxynitrides, this method's mean error, and its root-mean-square error in a change, were: density 1% low and 5% (45 cases); Young's modulus 18% low and 21% (29 cases); index 1% high and 3% (34 cases); dielectric constant κ 3% low and 37% (76 cases); Tauc gap 13% low and 23% (31 cases, and 1 with no value). Over amorphous materials of all sorts, they were 1% high and 2% for 50 bond lengths, and 1% high and 13% for 53 coordination numbers. No formation energy or thermal conductivity was compared.", "properties": {"density": {"bar": "met", "least_change_taken_as_resolved": "12%"}, "Young's modulus": {"bar": "missed, with an error in a change of 21% (23% among films), against a bar of 11% and 64% for predicting no change", "least_change_taken_as_resolved": "26%"}, "refractive index": {"bar": "missed, with an error in a change of 4.1% among films, against a bar of 3.5% and 19% for predicting no change", "least_change_taken_as_resolved": "7%"}, "dielectric constant κ": {"bar": "missed, with an error in a change of 37% (45% among films), against a bar of 15% and 90% for predicting no change", "least_change_taken_as_resolved": "57%"}, "Tauc gap": {"bar": "missed, with an error in a change of 23%, against a bar of 9% and 39% for predicting no change", "least_change_taken_as_resolved": "26%"}, "mean bond length": {"bar": "missed, with an error in a change of 2.7% among films, against a bar of 2% and 22% for predicting no change", "least_change_taken_as_resolved": "4%"}, "mean coordination number": {"bar": "missed, with an error in a change of 13% (15% among films), against a bar of 10% and 69% for predicting no change", "least_change_taken_as_resolved": "17%"}}}, "atoms_in_the_cell": {"Hf": 26, "O": 67, "Ta": 6}, "density_g_per_cm3": 9.243, "youngs_modulus_gpa": 150.264, "mean_coordination": 6.219, "mean_bond_length_angstrom": 2.069, "formation_energy_ev_per_atom": -3.584, "static_dielectric_constant": 20.873, "refractive_index": 2.113, "tauc_gap_ev": 4.974, "bulk_modulus_gpa": 138.39, "shear_modulus_gpa": 56.96, "electronic_dielectric_constant": 4.324, "hse06_gap_between_levels_at_gamma_ev": 4.888, "failures": [], "structure_from_the_learned_potential": {"cubic_cell_side_angstrom": 10.717, "positions_angstrom": {"Hf": [[8.882, 9.461, 2.111], [10.264, 4.272, 0.331], [7.108, 8.267, 6.905], [6.801, 0.58, 4.438], [3.913, 5.918, 7.403], [5.158, 8.173, 9.504], [6.503, 0.706, 7.669], [7.068, 4.347, 8.423], [3.922, 0.054, 0.446], [8.803, 8.81, 9.692], [5.839, 8.577, 1.914], [2.596, 0.156, 6.862], [3.205, 6.069, 0.555], [2.171, 2.988, 9.355], [0.84, 1.464, 1.871], [1.347, 9.164, 10.032], [2.071, 6.814, 4.904], [4.436, 2.787, 6.501], [10.486, 9.791, 4.742], [7.409, 6.011, 0.487], [0.626, 4.051, 4.27], [8.229, 4.014, 2.842], [2.921, 9.982, 3.575], [5.099, 3.075, 0.032], [0.58, 7.255, 1.988], [7.698, 1.281, 1.232]], "O": [[5.215, 7.594, 7.506], [9.144, 5.567, 1.536], [3.71, 6.608, 9.307], [6.504, 9.966, 5.949], [0.406, 0.248, 6.298], [0.874, 2.656, 0.234], [4.799, 0.727, 3.881], [8.107, 7.482, 5.24], [10.681, 7.572, 9.331], [3.37, 4.21, 10.558], [10.086, 8.4, 3.243], [1.03, 0.038, 3.541], [0.264, 3.212, 6.244], [6.569, 5.124, 2.176], [2.993, 0.973, 2.183], [7.479, 2.141, 3.172], [10.192, 8.629, 0.697], [6.944, 10.246, 2.554], [1.553, 1.354, 8.271], [9.849, 2.525, 8.76], [7.275, 7.427, 9.694], [8.737, 4.957, 9.642], [9.353, 4.591, 4.468], [3.416, 9.459, 9.639], [2.978, 1.687, 5.498], [4.01, 9.382, 2.054], [7.368, 6.174, 7.307], [6.292, 1.899, 5.982], [8.156, 10.294, 0.162], [5.773, 1.304, 0.718], [10.284, 3.326, 2.418], [3.733, 5.716, 2.525], [8.727, 10.457, 4.305], [5.579, 9.589, 0.146], [1.64, 10.713, 0.494], [9.682, 0.651, 1.863], [3.136, 3.831, 7.752], [2.04, 8.136, 3.286], [5.176, 7.06, 0.618], [1.883, 2.818, 3.239], [0.71, 5.979, 3.571], [7.714, 7.851, 1.514], [3.686, 1.779, 10.053], [2.979, 9.473, 5.49], [6.083, 4.777, 10.158], [4.533, 3.705, 4.625], [6.37, 2.437, 8.864], [5.695, 7.423, 3.565], [2.084, 4.862, 5.253], [0.715, 4.511, 9.095], [8.514, 0.722, 7.345], [6.751, 9.57, 8.514], [8.409, 3.911, 6.954], [5.421, 4.528, 7.212], [4.394, 0.881, 7.514], [4.606, 3.159, 2.023], [10.088, 5.915, 6.849], [0.439, 8.083, 5.59], [1.472, 9.174, 7.913], [4.118, 6.36, 5.299], [10.291, 10.324, 9.304], [2.01, 6.692, 7.071], [2.072, 7.786, 0.632], [1.073, 5.522, 0.904], [8.238, 3.139, 0.831], [6.884, 4.956, 4.611], [9.11, 8.515, 7.587]], "Ta": [[10.266, 0.862, 7.945], [3.77, 2.355, 3.443], [5.163, 5.664, 3.746], [10.222, 4.1, 7.638], [0.346, 7.628, 7.481], [8.263, 5.701, 5.691]]}}, "structure_relaxed_by_dft": {"cubic_cell_side_angstrom": 10.689, "positions_angstrom": {"Hf": [[8.857, 9.435, 2.101], [10.235, 4.248, 0.327], [7.084, 8.246, 6.875], [6.796, 0.597, 4.423], [3.898, 5.907, 7.376], [5.14, 8.149, 9.483], [6.488, 0.699, 7.64], [7.043, 4.342, 8.396], [3.924, 0.052, 0.446], [8.767, 8.809, 9.644], [5.817, 8.546, 1.918], [2.594, 0.137, 6.851], [3.174, 6.052, 0.547], [2.176, 2.98, 9.342], [0.827, 1.458, 1.872], [1.33, 9.148, 10.016], [2.073, 6.793, 4.876], [4.428, 2.784, 6.485], [10.449, 9.75, 4.736], [7.393, 6.001, 0.485], [0.633, 4.024, 4.272], [8.209, 4.017, 2.843], [2.899, 9.951, 3.567], [5.097, 3.073, 0.041], [0.545, 7.214, 1.977], [7.678, 1.282, 1.232]], "O": [[5.203, 7.577, 7.483], [9.143, 5.572, 1.535], [3.694, 6.585, 9.281], [6.483, 9.953, 5.941], [0.431, 0.233, 6.274], [0.876, 2.648, 0.236], [4.798, 0.718, 3.858], [8.091, 7.466, 5.217], [10.634, 7.562, 9.306], [3.37, 4.194, 10.536], [10.057, 8.372, 3.236], [1.011, 0.035, 3.528], [0.254, 3.159, 6.257], [6.544, 5.119, 2.166], [2.98, 0.973, 2.177], [7.463, 2.149, 3.174], [10.161, 8.607, 0.693], [6.924, 10.221, 2.548], [1.565, 1.336, 8.263], [9.816, 2.524, 8.779], [7.258, 7.405, 9.663], [8.72, 4.947, 9.609], [9.341, 4.567, 4.466], [3.405, 9.431, 9.613], [2.976, 1.665, 5.468], [3.995, 9.359, 2.048], [7.349, 6.165, 7.292], [6.279, 1.908, 5.965], [8.13, 10.281, 0.154], [5.748, 1.296, 0.732], [10.245, 3.314, 2.406], [3.701, 5.719, 2.517], [8.7, 10.439, 4.298], [5.579, 9.567, 0.143], [1.622, 10.687, 0.507], [9.644, 0.659, 1.858], [3.137, 3.821, 7.74], [2.013, 8.119, 3.27], [5.16, 7.044, 0.614], [1.878, 2.817, 3.22], [0.71, 5.942, 3.558], [7.69, 7.828, 1.511], [3.68, 1.774, 10.038], [2.983, 9.427, 5.476], [6.065, 4.779, 10.122], [4.521, 3.709, 4.613], [6.345, 2.432, 8.834], [5.682, 7.399, 3.57], [2.074, 4.832, 5.272], [0.723, 4.507, 9.083], [8.499, 0.735, 7.305], [6.765, 9.543, 8.492], [8.385, 3.898, 6.929], [5.412, 4.522, 7.179], [4.387, 0.875, 7.496], [4.619, 3.172, 2.03], [10.064, 5.894, 6.832], [0.438, 8.043, 5.567], [1.475, 9.152, 7.893], [4.107, 6.34, 5.282], [10.264, 10.308, 9.272], [2.011, 6.682, 7.042], [2.048, 7.763, 0.636], [1.08, 5.489, 0.897], [8.185, 3.158, 0.83], [6.879, 4.943, 4.582], [9.096, 8.51, 7.54]], "Ta": [[10.257, 0.88, 7.914], [3.763, 2.337, 3.436], [5.145, 5.627, 3.726], [10.194, 4.091, 7.638], [0.343, 7.61, 7.46], [8.253, 5.681, 5.679]]}}, "run_times": ["melt and quench on the learned potential PET-MAD-S 1.6, 4 runs (102 atoms): 4,979 to 10,414 s each on 4 vCPUs (AMD EPYC).", "r²SCAN+rVV10 relaxation in VASP, 6 runs (98 to 102 atoms): 305 to 1,358 s each on 16 vCPUs (AMD EPYC, Intel Xeon).", "r²SCAN response to a field in VASP, 4 runs (98 to 102 atoms): 807 to 1,181 s each on 16 vCPUs (Intel Xeon).", "r²SCAN+rVV10 force constants in VASP, 4 runs (98 to 102 atoms): 514 to 886 s each on 16 vCPUs (AMD EPYC, Intel Xeon).", "r²SCAN+rVV10 elastic constants in VASP, 6 runs (98 to 102 atoms): 824 to 1,423 s each on 16 vCPUs (AMD EPYC, Intel Xeon).", "HSE06 levels in VASP, 4 runs (98 to 102 atoms): 230 to 293 s each on 16 vCPUs (AMD EPYC, Intel Xeon).", "r²SCAN optical spectrum in VASP, 4 runs (98 to 102 atoms): 495 to 1,131 s each on 16 vCPUs (AMD EPYC, Intel Xeon).", "melt and quench on the learned potential PET-MAD-S 1.6 (with VASP's single points, to correct its pressure), 2 runs (98 to 99 atoms): 6,592 to 7,093 s each on 4 vCPUs (AMD EPYC)."]}